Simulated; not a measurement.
{"formula": "Zr2NbGa", "space_group": "P4/mmm", "property": "optical response and colour of a metal", "method": {"name": "r²SCAN", "program": "dft", "known_error": "In our tests on 21 metals, its reflectance near 633 nm missed the measured one by 4 percentage points in the median, but by 19 to 28 in copper, TiN and AuAl₂, and in an earlier test by 38 in VN."}, "notes": ["The spectrum is that of independent particles, without local fields or spin–orbit coupling. The free electrons' damping isn't calculated, but taken as 0.1 eV. The transitions between bands are smeared by 0.1 eV, and their lifetimes, which would smooth peaks and dips, are left out.", "A reflectance is a flat surface's at normal incidence, and the colour is that of its mirror reflection in daylight. They and ε are means over polarisations. The film is free-standing and has that mean ε, and the sunlight is AM1.5G. The sphere is far smaller than the wavelength, and a value for a range is a mean over photon energy.", "These are the figures of the magnetic order that is given, and can change much with that order. The plasma energy and colour can be far off if the moments are false.", "The lowest plasmon is taken as the first energy at which ε₁ rises through zero with an ε₂ under 2, or under 5 if that zero is sharp. The strongest peak of energy loss can lie far higher. Over 8 eV ε₁ often grazes zero, so the plasmon can be many eV wide, and another zero could have counted. Its energy hasn't been tested against measurement."], "caution": "The crystal's structure or ground state is in some doubt; see the notes after the results.", "structure": {"cell": {"a": 4.474, "c": 3.883}, "sites": [["Zr", "2e", 0, 0.5, 0.5], ["Nb", "1a", 0, 0, 0], ["Ga", "1c", 0.5, 0.5, 0]], "relaxed_in": "r²SCAN", "starting_structure": "a calculated one from the Alexandria database"}, "values": {"unscreened_plasma_energy_of_free_electrons_eV": 3.9, "least_unscreened_plasma_energy_over_polarisations_eV": 3.52, "polarisation_of_plasmon_and_onset": "along c", "lowest_plasmon_eV": 16.89, "interband_onset_eV": null, "reflectance_percent": {"450 nm": 56, "550 nm": 57, "633 nm": 58, "650 nm": 58}, "permittivity_at_633_nm": {"ε1": -1.9, "ε2": 24}, "interband_ε2": {"0.5 eV": 70, "0.75 eV": 46, "1 eV": 41, "1.25 eV": 34, "1.5 eV": 33, "2 eV": 23, "3 eV": 18, "5 eV": 7.9}, "plasmonic_quality_−ε1/ε2_at_633_nm": 0.08, "colour_CIELAB": {"L*": 80, "a*": 1, "b*": 1, "C*": 1}, "sunlight_absorbed_by_an_opaque_piece_percent": 39, "daylight_through_a_10_nm_film_percent": 19, "width_of_hyperbolic_range_eV": 0.0, "absorption_of_a_small_sphere_in_water_um2_per_um3": {"400 to 700 nm": 12, "700 to 1350 nm": 4.2}, "mean_interband_ε2_from_800_to_2500_nm": 42}, "ground_state": {"method": "r²SCAN", "program": "dft", "energy_above_hull_meV_per_atom": 111, "magnetic_order": "antiferromagnetic"}, "notes_on_the_results": {"notes": ["The free electrons' plasma energy is 3.90 eV (3.6 across c and 4.5 along c). The plasmon is given for light polarised along c, where the crystal conducts best. That polarisation's ε₁ first rises through zero at 1.30 eV, but with an ε₂ of 34 that is too damped to count as a plasmon. The lowest zero that is sharp, or has little loss, is the plasmon at 16.89 eV.", "Up to 8 eV, the mean ε₂ of the transitions between bands has a local peak of 8.3 at 7.0 eV. For light polarised along c, the ε₂ of the transitions between bands is already over 1 at 0.3 eV, the lowest energy that is looked at, so no onset is given. A clear window, in which it stays under 1 just above the plasmon, is looked for only where the plasmon lies under 5 eV.", "At 633 nm, by axis, ε is 3.6 + 22i across c and −13 + 28i along c. Depending on the polarisation, it reflects 53% across c and 68% along c, a contrast of 16 points by the unrounded values.", "The absorption of a small sphere of it in water has no strong, clear peak between 0.5 and 5 eV, but rises to 67 μm² per μm³ by 5 eV. The sphere's plasmon needs ε₁ near −3.5 and a small ε₂.", "From 1.77 eV to 2.59 eV, ε₁ is negative for one polarisation and positive for another, and that is the widest of several such stretches. But to count as hyperbolic it has to be larger in size than ε₂ in both, and no such range is 0.05 eV wide. Within that stretch it comes nearest at 2.12 eV, where ε is 5.8 + 24i across c and −11 + 20i along c.", "The remaining notes are on the crystal's structure and ground state.", "DFT often gives a metal weak moments that the real one lacks, so this one's may not be real."]}, "run_times": {"this_property": ["r²SCAN single point with independent-particle optics (8 atoms, 1,458 k-points, 127 bands, k·p interpolation between the k-points, spin-polarised): 2.8 min on 16 vCPUs (Intel Xeon)."]}}